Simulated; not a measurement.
{"formula": "In2Te3", "space_group": "R-3m", "property": "dilute substitutional solute", "of": {"solute": "Cu"}, "method": {"name": "r²SCAN+rVV10 supercell, relaxed in a fixed cell and corrected for its strain", "program": "dft", "known_error": "In pure non-magnetic metals, plain r²SCAN missed 22 measured heats of solution by 0.13 eV on average and up to 0.5, 32 changes of volume by 0.6 Å³ and up to 3.8, with transition metals' the worst, and 18 bindings with a vacancy by 0.07 eV and up to 0.2, and all three heats at saturation were 0.3 to 0.7 eV too high; no compound was checked."}, "notes": ["One atom of Cu took the place of one of In or Te in a supercell of 50 atoms that repeats every 11.3 Å, and the atoms were relaxed in the fixed cell. Each of three unlike sites was calculated.", "An element's sites are numbered in the order in which the structure lists them.", "The values leave out spin–orbit coupling.", "The remaining notes are on the crystal's structure and ground state.", "A real form can lie above another if it is made at high pressure or temperature. DFT can also misrank two forms, as r²SCAN puts rutile above anatase, and hcp Co above bcc."], "caution": "The crystal's structure or ground state is in some doubt; see the notes after the results.", "structure": {"cell": {"a": 4.265, "c": 29.464}, "sites": [["In", "6c", 0, 0, 0.3998], ["Te", "3a", 0, 0, 0], ["Te", "6c", 0, 0, 0.2163]], "relaxed_in": "r²SCAN+rVV10", "starting_structure": "a calculated one from the Materials Project"}, "values": {"heat_of_solution_from_its_element_eV": null, "heat_of_solution_at_saturation_eV": null, "change_of_volume_Å3_per_solute_atom": null}, "ground_state": {"method": "r²SCAN+rVV10", "program": "dft", "energy_above_hull_meV_per_atom": 50, "magnetic_order": "none"}, "notes_on_the_results": {"notes": ["With the Cu on In, a check fails. Of the 34 atoms over 5.1 Å away, it moves 1 by more than the 0.5 Å that is allowed. The largest such move is Te's 0.50 Å, so the supercell may be too small for it, or the crystal unstable. The crystal itself has a lower form, into which the defect lets it relax. With the atom put back, the supercell of 50 atoms relaxes to 5 meV per atom under the crystal, or 0.25 eV in all. There Te has moved furthest, by 0.40 Å, and to within 0.1 Å the space group is Cc. In a metal, so small a gain may come from the sampling of k-points. With the Cu on Te1, a check fails. The crystal itself has a lower form, into which the defect lets it relax. With the atom put back, the supercell of 50 atoms relaxes to 4 meV per atom under the crystal, or 0.21 eV in all. There Te has moved furthest, by 0.36 Å, and to within 0.1 Å the space group is P1. In a metal, so small a gain may come from the sampling of k-points. With the Cu on Te2, a check fails. One Te lies 7.4 Å away, about as far as the supercell reaches, yet its bond to one In, which is 5.1 Å from the defect, goes from 3.15 to 3.59 Å. So the distortion may be that of the defect and its copies together, and a lone one's may differ. The crystal itself has a lower form, into which the defect lets it relax. With the atom put back, the supercell of 50 atoms relaxes to 4 meV per atom under the crystal, or 0.21 eV in all. There Te has moved furthest, by 0.37 Å, and to within 0.1 Å the space group is C2. In a metal, so small a gain may come from the sampling of k-points. So the numbers below are only as calculated, and none counts as a value.", "Its heat of solution on In is 0.38 eV, counted from fcc Cu (space group Fm-3m). By these energies the host lies above a mixture of other phases, and so can't grow in equilibrium. The conditions that those would set stand in for its growth, with a chemical potential, counted from the element at 0 K, of −0.96 eV for In. The heat would be 1.19 eV on Te1 and 1.25 eV on Te2. At saturation the heat on In is 0.83 eV, with chemical potentials, counted from the elements at 0 K, of −0.45 eV for Cu and −0.96 eV for In, in equilibrium with solid In₇Te₁₀ from the Materials Project, solid In₂Te₅ (structure by analogy) and solid CuIn₅Te₈ from the Materials Project. That heat depends on how stable solid In₂Te₅ really is, for which only a predicted structure was used. The higher the heat at saturation, the less dissolves. The host lies 43 meV per atom above its competing phases of other formulas, and is taken as level with them for the chemical potentials, which is a convention: setting them by the host and some of those phases could move a heat by many times that much.", "With the Cu on In, relaxing moves the nearest atoms: 6 Te by between 0.44 Å inwards and 0.47 Å outwards. The Cu ends 0.14 Å off the site, and as nearest neighbours has 6 Te at 2.63 to 3.58 Å. By the cell's stress and the host's bulk modulus, each atom of Cu would shrink the crystal by 10.1 Å³, or 33% of a mean atom's volume. The solute is set against the supercell relaxed without it, which lies 0.25 eV under the undistorted crystal. The Cu has next to no moment.", "No site between the atoms was calculated. Each cell was relaxed again after the Cu had been pushed 0.3 Å off its place, so that no symmetry could hold it. That lowered the cell's energy by 1.33 eV for the lone Cu on Te1, and the results above are for that form. A lower form may still have been missed. Zero-point motion and the entropy of vibrations are left out.", "The remaining notes are on the crystal's structure and ground state.", "The crystal lies 50 meV per atom above another structure of this formula, one from our own calculations in space group Cc."]}, "run_times": {"this_property": ["Choice of a supercell: 3 s on 16 vCPUs (AMD EPYC).", "r²SCAN+rVV10 single point (5 atoms, 1,000 k-points): 26 s on 16 vCPUs (AMD EPYC).", "r²SCAN+rVV10 single point, 13 runs: from 23 s (5 atoms, 1,000 k-points) to 4.4 min (50 atoms, 100 k-points) on 16 vCPUs, summing to 32 min.", "r²SCAN+rVV10 relaxation in a fixed cell, 10 runs (50 atoms, 12 k-points): from 58 s (6 steps) to 3.9 min (19 steps) on 16 vCPUs (AMD EPYC), summing to 20 min.", "Together these used 14 vCPU-hours.", "Its runs, timed or not, include those on the perfect crystal, but not any shared ones behind its elements' energies and its competing phases."]}}